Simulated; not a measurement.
{"formula": "ZnGa2Te4", "space_group": "I-42m", "property": "lattice thermal conductivity", "of": {"temperature_K": 600}, "method": {"name": "the phonons' Boltzmann equation with three-phonon, four-phonon and isotope scattering, and wave-like tunnelling between branches, on forces from r²SCAN+rVV10", "program": "The DFT code, phono3py 4.13 and FourPhonon 1.3, with our own scripts for the force constants", "known_error": "In our test of r²SCAN near 300 K on 44 crystals that are bonded in three dimensions, it lay typically 13% above single crystals' measured values and 50% above polycrystals', and one in ten was off by a factor of 2."}, "notes": ["The crystal is taken as perfectly ordered, and any mixing of its elements on one kind of site, as in a solid solution, would usually lower the conductivity, and greatly if their masses differ widely.", "The conductivity is a mean over directions, for the perfect lattice as it is at 0 K, whether or not that survives to this temperature.", "The force constants were fitted to the forces in 148 randomly displaced supercells, with Born charges found by perturbation theory with r²SCAN.", "The strongest bonds set the cubic forces' share, which says little of a loosely held atom.", "The carriers' medians are weighted by the heat that each mode carries, and that of the free path needn't be the product of the other two. These medians follow whichever modes still carry the heat, so more scattering can raise them.", "Branches are counted from the lowest at each wavevector.", "The phonons' mesh has 1,690 wavevectors, and a listed mode's share of the heat is that of all its equivalent wavevectors together. The modes nearest Γ also stand for the longer waves that the mesh misses, so their shares, and those of the lowest frequencies, depend on the mesh. The four-phonon rates are sampled at random, so the lifetime and share of a mode that is scattered mostly that way can be far off.", "Tunnelling between branches is in the conductivity, and is left out of the shares of the heat and of the medians.", "Wavevectors q are in the reciprocal axes of the conventional cell.", "The values leave out spin–orbit coupling.", "The remaining notes are on the crystal's structure and ground state.", "Without spin–orbit coupling, a narrow gap in r²SCAN+rVV10 of a compound of Sb, Te, Hg or Tl can be too wide as well as too narrow.", "With spin–orbit coupling a gap in r²SCAN+rVV10 is usually too narrow, so it needn't be nearer the real one than the gap without."], "caution": "The crystal's structure or ground state is in some doubt; see the notes after the results.", "values": {"conductivity_W_per_m_K": 3.0, "conductivity_by_axis_W_per_m_K": {"a": 3.2, "b": 3.2, "c": 2.5}, "isotopically_pure_conductivity_W_per_m_K": 3.0, "conductivity_in_100_nm_grains_W_per_m_K": 2.1, "conductivity_by_axis_within_one_100_nm_grain_W_per_m_K": {"a": 2.3, "b": 2.3, "c": 1.6}, "frequency_below_which_heat_is_carried_in_100_nm_grains_cm-1": {"50%": 42, "90%": 79}, "percent_of_heat_by_the_lowest_three_branches_in_100_nm_grains": 70, "lattice_thermal_diffusivity_mm2_per_s": 2.2, "isochoric_heat_capacity_MJ_per_m3_K": 1.37, "heat_carriers": {"median_free_path_nm": 35, "median_speed_km_per_s": 1.7, "median_lifetime_ps": 18, "percent_of_heat_capacity_that_carries_half_the_heat": 2.0}, "frequency_below_which_heat_is_carried_cm-1": {"50%": 37, "90%": 71}, "percent_of_heat_by_frequency_cm-1": {"0 to 10": 2, "10 to 20": 16, "20 to 30": 16, "30 to 40": 22, "40 to 50": 18, "50 to 60": 8, "60 to 70": 7, "70 to 80": 4, "80 to 90": 2, "over 90": 5}, "percent_of_heat_by_branch": {"1": 29, "2": 26, "3": 23, "4": 3, "5": 3, "6": 5, "7 to 21": 10}, "modes_that_carry_the_most_heat": [{"branch": 3, "at": "q = (1/13, 0, 0)", "equivalent_wavevectors": 4, "frequency_cm-1": 14, "speed_km_per_s": 3.2, "lifetime_ps": 100, "percent_of_heat": 2.8}, {"branch": 3, "at": "q = (1/13, 0, 1/5)", "equivalent_wavevectors": 8, "frequency_cm-1": 24, "speed_km_per_s": 3.3, "lifetime_ps": 36, "percent_of_heat": 2.1}, {"branch": 1, "at": "q = (1/13, 0, 1/5)", "equivalent_wavevectors": 8, "frequency_cm-1": 12, "speed_km_per_s": 1.7, "lifetime_ps": 120, "percent_of_heat": 1.8}, {"branch": 3, "at": "q = (0, 0, 1/5)", "equivalent_wavevectors": 2, "frequency_cm-1": 18, "speed_km_per_s": 3.1, "lifetime_ps": 94, "percent_of_heat": 1.7}, {"branch": 1, "at": "q = (1/13, 0, 0)", "equivalent_wavevectors": 4, "frequency_cm-1": 9, "speed_km_per_s": 2.2, "lifetime_ps": 130, "percent_of_heat": 1.6}, {"branch": 3, "at": "q = (2/13, 1/13, 1/5)", "equivalent_wavevectors": 16, "frequency_cm-1": 40, "speed_km_per_s": 3.3, "lifetime_ps": 18, "percent_of_heat": 1.5}, {"branch": 2, "at": "q = (1/13, 0, 0)", "equivalent_wavevectors": 4, "frequency_cm-1": 11, "speed_km_per_s": 2.4, "lifetime_ps": 94, "percent_of_heat": 1.4}, {"branch": 3, "at": "q = (1/13, 1/13, 1/5)", "equivalent_wavevectors": 8, "frequency_cm-1": 31, "speed_km_per_s": 3.6, "lifetime_ps": 23, "percent_of_heat": 1.4}], "heat_capacity_weighted_anharmonic_linewidth_percent_of_frequency": 2.2, "that_linewidth_without_four_phonon_scattering_percent": 1.1, "cubic_forces_at_classical_thermal_displacements_percent_of_harmonic": 27, "four_phonon_percent_of_heat_carrying_phonons_scattering": 15, "tunnelling_percent_of_conductivity": 3}, "structure": {"cell": {"a": 5.905, "c": 12.02}, "sites": [["Zn", "2a", 0, 0, 0], ["Ga", "4d", 0, 0.5, 0.25], ["Te", "8i", 0.232, 0.232, 0.3836]], "relaxed_in": "r²SCAN+rVV10", "starting_structure": "a calculated one from the Alexandria database"}, "ground_state": {"method": "r²SCAN+rVV10", "program": "dft", "energy_above_hull_meV_per_atom": 7, "magnetic_order": "none"}, "notes_on_the_results": {"notes": ["The conductivity would be 20% higher without four-phonon scattering, and 2% lower in the relaxation-time approximation.", "Our own correction for the longest sound waves, which phono3py's mesh samples poorly, gives 8% of the conductivity.", "The grains' walls are taken to scatter every phonon. The conductivity in grains includes 0.09 W/(m K) of tunnelling, which was calculated again with the walls' scattering added to the modes' widths. The values by axis within one grain include tunnelling.", "Tunnelling isn't calculated again for the mean values without four-phonon scattering and with one isotope of each element, but is held at 0.09 W/(m K).", "By the fitted force constants, the lowest optical mode at Γ is 59 cm⁻¹, moving the atoms mostly perpendicular to c, with 68% of its kinetic energy on Te, 18% on Ga and 14% on Zn; and the lowest mode of the waves that double the cell, at q = (1/2, 1/2, 0), is 34 cm⁻¹, with 68% of its kinetic energy on Te, 17% on Zn and 15% on Ga. Under 40 cm⁻¹ the fit can be off by tens of cm⁻¹, and can hide a weak instability. A mode can be low because its atoms are heavy, so these shares needn't show which atom is held most loosely.", "A separate calculation of its harmonic spectrum, by frozen waves, found no imaginary mode at its own wavevectors.", "The remaining notes are on the crystal's structure and ground state.", "The crystal lies 7 meV per atom above another structure of this formula, one from the Materials Project in space group I-4."]}, "run_times": {"this_property": ["Drawing of randomly displaced supercells: 1 s on 4 vCPUs (AMD EPYC).", "r²SCAN+rVV10 single point, 120 runs: from 9 s (28 atoms, 9 k-points) to 29 s (35 atoms, 9 k-points) on 16 vCPUs (Intel Xeon), summing to 32 min.", "r²SCAN+rVV10 single point, 32 runs (21 atoms): from 12 s to 38 s (both of those: 12 k-points) on 4 vCPUs, summing to 18 min.", "r²SCAN DFPT permittivity and Born charges with their ground state (7 atoms, 147 k-points, 9×9×9 k-mesh for the density and further k-points of its own for the field's response): 2.2 min on 16 vCPUs (Intel Xeon).", "phono3py and FourPhonon, phonon Boltzmann transport with three-phonon scattering and randomly sampled four-phonon processes, after a fit of force constants to given forces (7 atoms, 1,690 three-phonon q-points): 5.8 min on 16 vCPUs (AMD EPYC).", "Together these used 12 vCPU-hours."]}}